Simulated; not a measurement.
{"formula": "AgInTiS3", "space_group": "Cmcm", "property": "surface energy and work function", "of": {"face": "(0 1 1)", "termination": "S, with S at 0.61 Å and In at 1.04 Å beneath it as cut"}, "method": {"name": "r²SCAN on a slab", "program": "dft", "known_error": "In our r²SCAN tests, work functions were 0.2 eV too low on average and up to 0.7 (37 faces of 16 crystals), and five elements' mean surface energies within 21% of measurement; compounds' are untested."}, "notes": ["The surface stress is rough: in our test on one face of a metal, it went from 0.8 to 1.9 N/m with the mesh and the thickness.", "The cut breaks 3.2 Ag–S (2.48 Å), 3.2 In–S (2.86 Å) and 3.2 Ti–S (2.49 Å) bonds per nm², for the two new faces together.", "The slab is bare and stoichiometric. A learned potential (PET-OMat) chose its cut and starting positions, from which r²SCAN relaxed it, with its middle held. A reconstruction may have been missed, and no other thickness was tried.", "The remaining notes are on the crystal's structure and ground state.", "r²SCAN puts Cu's and Ag's filled d levels too high, so such a compound's gap is typically 0.6 to 1.1 eV too narrow, and can close."], "caution": "Some of these results are doubtful; see the notes after them.", "structure": {"cell": {"a": 3.495, "b": 15.284, "c": 9.709}, "sites": [["Ag", "4c", 0, 0.3066, 0.25], ["In", "4c", 0, 0.6625, 0.25], ["Ti", "4a", 0, 0, 0], ["S", "4c", 0, 0.0356, 0.25], ["S", "8f", 0, 0.3915, 0.0318]], "relaxed_in": "r²SCAN", "starting_structure": "a calculated one from the Open Quantum Materials Database", "slab": {"atoms": 36, "thickness_A": 12.3, "surface_cell": {"a": 3.49, "b": 18.11, "gamma": 90.0}}}, "values": {"surface_energy_J_per_m2": 0.31, "work_function_eV": 5.38, "tensile_surface_stress_averaged_over_directions_N_per_m": 0.2, "outer_atoms_move_out_from_slab_middle_A": {"S": 0.06}}, "ground_state": {"method": "r²SCAN", "program": "dft", "energy_above_hull_meV_per_atom": 97, "magnetic_order": "none"}, "notes_on_the_results": {"notes": ["The atoms of so soft a crystal can stay where the learned potential left them, with forces under the limit, so the outer atoms' moves are unsure."]}, "run_times": {"this_property": ["The learned potential PET-OMat, first guess at the structure, which DFT may not use (12 atoms): 8 s on 4 vCPUs (AMD EPYC).", "The learned potential PET-OMat, screening and relaxations of candidate slabs, 3 runs (at most 128 atoms): from 60 s (1 face) to 9.3 min (14 faces) on 16 vCPUs (AMD EPYC), summing to 12 min.", "r²SCAN relaxation in a fixed cell, 3 runs (cell with vacuum): from 32 s (24 atoms, 44 k-points, 5 steps) to 3.8 min (48 atoms, 33 k-points, 14 steps) on 16 vCPUs (Intel Xeon), summing to 5.2 min.", "r²SCAN single point, 6 runs: from 12 s (12 atoms, 768 k-points) to 3.0 min (48 atoms, 64 k-points, cell with vacuum) on 16 vCPUs, summing to 6.0 min.", "r²SCAN single point with band energies (48 atoms, 64 k-points, bands at 23 k-points, cell with vacuum): 2.8 min on 16 vCPUs (Intel Xeon).", "Together these used 7.0 vCPU-hours.", "These runs were for 3 cuts of its faces together."]}}